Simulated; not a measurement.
{"series": "Capture at the levels of Ge_i in silicon", "what_changes": "the charge", "about": "These values are gathered from the members' own records, and the series may have further members that aren't given here. A pair of members is compared in the methods that have both. The methods disagree on it if two put it in opposite orders, each by more than any stated margin, and it's otherwise too close to tell if one is within that margin. Signs are counted likewise. A percentage is null where the mean size is within the margin. Agreement between methods doesn't show that they're right.", "quantities": [{"quantity": "the level above the valence band, in eV", "methods_and_checks": ["DFT, in supercells of 120 to 224 sites, with the screened hybrid HSE06, r²SCAN with 1/ε∞ of exact exchange (DD-r²SCAN), the middle-range hybrid HISS and plain r²SCAN. Each has its own band edges and its own curves, along the line between the two charges' minima. A small v is a vacancy. HSE06's levels passed their lab check, missing 55 measured ones, mostly in Si, Ge and GaN, by 0.13 eV on average (10% of the gap), while HISS's and r²SCAN's failed it. HSE06's differences within a host missed by 0.14 eV, nearly their own mean size, its only three in oxides were about 0.4 eV too shallow, and no gate oxide or silicon nitride was checked."], "members": [{"member": "(+2/+1)", "note": "+1 is never the stable charge.", "HSE06": 0.81, "DD-r²SCAN": 0.75, "r²SCAN": 0.53}, {"member": "(0/-1)", "note": "Its own record has further notes. It's outside the gap in HSE06 and r²SCAN.", "HSE06": 1.14, "DD-r²SCAN": 1.07, "HISS": 1.39, "r²SCAN": 0.82}]}, {"quantity": "the mean of the two charges' relaxation energies, in eV", "methods_and_checks": ["DFT, in supercells of 120 to 224 sites, with the screened hybrid HSE06, r²SCAN with 1/ε∞ of exact exchange (DD-r²SCAN), the middle-range hybrid HISS and plain r²SCAN. Each has its own band edges and its own curves, along the line between the two charges' minima. A small v is a vacancy. These missed their lab check: 20 in HSE06, mostly in GaN, were too large by 0.17 eV on average (53% of their mean), as an offset and not a factor, though changes within a host were good to 28%."], "members": [{"member": "(+2/+1)", "note": "+1 is never the stable charge. HSE06's, DD-r²SCAN's and r²SCAN's rest on an extended curve.", "HSE06": 0.17, "DD-r²SCAN": 0.21, "HISS": 0.24}, {"member": "(0/-1)", "note": "Its own record has further notes.", "HSE06": 0.05, "DD-r²SCAN": 0.06, "HISS": 0.06, "r²SCAN": 0.05}]}, {"quantity": "the classical barrier to capturing an electron, in eV, where the level is in the gap and the curves give one under 2.5", "methods_and_checks": ["DFT, in supercells of 120 to 224 sites, with the screened hybrid HSE06, r²SCAN with 1/ε∞ of exact exchange (DD-r²SCAN), the middle-range hybrid HISS and plain r²SCAN. Each has its own band edges and its own curves, along the line between the two charges' minima. A small v is a vacancy. These missed their lab check: half of 16 in HSE06 were 0.12 to 2.3 eV where the measured activation energy is under 0.09, so a high one doesn't show that the real capture is slow."], "members": [{"member": "(+2/+1)", "note": "+1 is never the stable charge. HSE06's, HISS's and r²SCAN's rest on an extended curve.", "r²SCAN": 0.07}, {"member": "(0/-1)", "note": "Its own record has further notes. DD-r²SCAN's rests on an extended curve.", "DD-r²SCAN": 0.0, "HISS": 0.0}]}]}